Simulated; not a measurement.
{"formula": "Cd2Sn2Sb3As", "space_group": "C2", "property": "phonon spectrum", "method": {"name": "harmonic phonons by finite displacements in r²SCAN+rVV10", "program": "The DFT code for the forces and phonopy 4.13 for the dynamical matrices, with our own scripts for the force constants, their interpolation and the sums", "known_error": "In our tests on crystals that r²SCAN makes metals without moments, the entropy at 298 K was typically 2% from the measured one and at worst 13% too low (13 crystals), the highest optical frequency at Γ, without any longitudinal shift, typically 4% and at worst 14% (14), and the zone's boundary wasn't tested. Those tests had phonopy's usual interpolation, and not this one, which hasn't been tested against measurement. It's least sure for the softest sound waves, which it can make too stiff or too soft, and so for the displacements, above all in layers, chains or molecules."}, "notes": ["The force constants are from frozen waves at 6 distinct wavevectors, on a superlattice that is at least 12 Å across. One further wave was calculated apart, and the interpolation doesn't use it.", "The electrons are smeared by 0.15 eV, which weakens any anomaly that comes from the Fermi surface.", "The sums over the modes are given whether or not the crystal survives to each temperature, and leave out anharmonicity, thermal expansion and the electrons' part.", "The k-points can move a metal's low modes far: in our tests a denser mesh raised one by half in one metal, and made a large imaginary one real in another.", "An instability that the Fermi surface causes between the calculated wavevectors could be missed, as could a weak one to a uniform strain.", "The Debye temperature is that of a Debye spectrum with the same mean frequency, and can lie far from the usual one, which rests on the sound waves.", "Wavevectors q are in the reciprocal axes of the conventional cell.", "The values leave out spin–orbit coupling."], "caution": "Some of these results are doubtful; see the notes after them.", "values": {"has_imaginary_modes": false, "highest_frequency_cm-1": 215, "optical_frequencies_at_gamma_cm-1": [33, 34, 52, 56, 60, 61, 125, 125, 139, 139, 148, 148, 159, 161, 177, 180, 183, 186, 191, 206, 212], "frequencies_at_zone_boundary_cm-1": {"q = (1/2, 1/2, 1/2)": [29, 31, 32, 33, 38, 41, 57, 58, 103, 105, 123, 127, 147, 153, 156, 157, 163, 176, 181, 185, 186, 194, 206, 213], "q = (1, 0, 0)": [31, 31, 36, 38, 40, 41, 42, 44, 85, 88, 134, 137, 150, 153, 154, 159, 166, 179, 183, 184, 187, 193, 207, 214], "q = (1, 0, 1/2)": [34, 38, 42, 48, 49, 52, 60, 62, 86, 93, 115, 122, 143, 144, 153, 160, 166, 175, 179, 186, 189, 193, 207, 215], "q = (1/2, 1/2, 0)": [36, 37, 42, 45, 48, 53, 59, 63, 87, 92, 115, 121, 143, 146, 157, 160, 164, 176, 177, 184, 188, 196, 209, 213], "q = (0, 0, 1/2)": [36, 37, 41, 45, 50, 51, 62, 63, 88, 89, 117, 118, 146, 147, 154, 160, 163, 177, 179, 183, 188, 196, 207, 214]}, "dispersion_cm-1": {"(ζ, 0, 0)": {"ζ = 0": [0, 0, 0, 33, 34, 52, 56, 60, 61, 125, 125, 139, 139, 148, 148, 159, 161, 177, 180, 183, 186, 191, 206, 212], "ζ = 1/4*": [12, 12, 23, 34, 35, 50, 54, 58, 59, 126, 127, 135, 140, 142, 155, 160, 161, 177, 180, 183, 186, 192, 206, 212], "ζ = 1/2*": [23, 23, 34, 35, 43, 47, 49, 52, 53, 121, 131, 132, 144, 146, 156, 160, 164, 178, 181, 183, 186, 192, 206, 213], "ζ = 3/4*": [30, 31, 33, 36, 41, 44, 46, 46, 67, 105, 133, 136, 148, 150, 156, 159, 166, 178, 182, 184, 187, 193, 207, 214], "ζ = 1": [31, 31, 36, 38, 40, 41, 42, 44, 85, 88, 134, 137, 150, 153, 154, 159, 166, 179, 183, 184, 187, 193, 207, 214]}, "(0, ζ, 0)": {"ζ = 0": [0, 0, 0, 33, 34, 52, 56, 60, 61, 125, 125, 139, 139, 148, 148, 159, 161, 177, 180, 183, 186, 191, 206, 212], "ζ = 1/4*": [23, 25, 38, 39, 43, 48, 56, 62, 63, 118, 118, 136, 140, 147, 150, 159, 161, 177, 178, 184, 187, 193, 207, 212], "ζ = 1/2*": [36, 38, 39, 42, 50, 58, 60, 60, 84, 103, 104, 128, 136, 150, 156, 161, 164, 176, 177, 185, 188, 196, 209, 213], "ζ = 3/4*": [35, 36, 40, 41, 46, 46, 50, 50, 89, 92, 118, 131, 143, 153, 158, 161, 167, 177, 179, 185, 188, 194, 208, 213], "ζ = 1": [31, 31, 36, 38, 40, 41, 42, 44, 85, 88, 134, 137, 150, 153, 154, 159, 166, 179, 183, 184, 187, 193, 207, 214]}, "(0, 0, ζ)": {"ζ = 0": [0, 0, 0, 33, 34, 52, 56, 60, 61, 125, 125, 139, 139, 148, 148, 159, 161, 177, 180, 183, 186, 191, 206, 212], "ζ = 1/8*": [13, 15, 25, 35, 36, 50, 55, 60, 63, 122, 124, 138, 141, 146, 151, 157, 162, 177, 180, 183, 187, 192, 206, 212], "ζ = 1/4*": [24, 27, 37, 40, 48, 49, 55, 59, 64, 115, 121, 129, 144, 150, 152, 157, 163, 177, 180, 183, 187, 193, 206, 213], "ζ = 3/8*": [32, 36, 39, 43, 49, 53, 60, 64, 70, 104, 119, 121, 145, 149, 154, 158, 164, 177, 179, 183, 188, 195, 207, 214], "ζ = 1/2": [36, 37, 41, 45, 50, 51, 62, 63, 88, 89, 117, 118, 146, 147, 154, 160, 163, 177, 179, 183, 188, 196, 207, 214]}}, "density_of_states": {"bin_width_cm-1": 20, "percent_of_modes": [0, 15, 16, 4, 3, 7, 5, 14, 13, 14, 8]}, "mean_frequency_cm-1": 121, "mean_frequency_by_element_cm-1": {"Cd": 96, "Sn": 126, "Sb": 119, "As": 162}, "debye_temperature_of_the_mean_frequency_K": 231, "widest_gap_cm-1": 10, "branch_groups": [{"branches": 17, "range_cm-1": [0, 167], "kinetic_energy_percent": {"Sb": 41, "Cd": 33, "Sn": 20}}, {"branches": 5, "range_cm-1": [175, 196], "kinetic_energy_percent": {"Sn": 40, "Sb": 39, "As": 14}}, {"branches": 2, "range_cm-1": [206, 215], "kinetic_energy_percent": {"As": 62, "Sn": 32}}], "zero_point_energy_meV_per_atom": 22.4, "vibrational_free_energy_meV_per_atom": {"50 K": 21, "100 K": 13, "200 K": -15, "298 K": -55, "600 K": -221, "1000 K": -501}, "vibrational_entropy_J_per_K_mol_atoms": {"50 K": 8.7, "100 K": 19.3, "200 K": 34.1, "298 K": 43.5, "600 K": 60.7, "1000 K": 73.3}, "isochoric_heat_capacity_J_per_K_mol_atoms": {"50 K": 11.4, "100 K": 18.9, "200 K": 23.1, "298 K": 24.1, "600 K": 24.7, "1000 K": 24.9}, "isochoric_specific_heat_at_298_K_J_per_g_K": 0.213, "mean_on_site_force_constant_N_per_m": {"Cd": 81, "Sn": 140, "Sb": 126, "As": 134}, "rms_displacement_along_one_axis_at_298_K_Å": {"Cd": 0.148, "Sn": 0.118, "Sb": 0.122, "As": 0.119}, "rms_displacement_along_one_axis_at_0_K_Å": {"Cd": 0.048, "Sn": 0.041, "Sb": 0.042, "As": 0.045}, "rms_displacement_by_axis_at_298_K_Å": {"Cd": {"a": 0.15, "b": 0.147, "c": 0.148}, "Sn": {"a": 0.114, "b": 0.119, "c": 0.12}, "Sb": {"a": 0.126, "b": 0.121, "c": 0.12}, "As": {"a": 0.114, "b": 0.118, "c": 0.119}}}, "structure": {"cell": {"a": 14.137, "b": 6.447, "c": 6.411, "beta": 116.45}, "sites": [["Cd", "4c", 0.1186, 0, 0.8557], ["Sn", "4c", 0.1219, 0.5242, 0.3823], ["Sb", "2a", 0, 0.2658, 0], ["Sb", "4c", 0.2497, 0.2648, 0.7544], ["As", "2b", 0, 0.7587, 0.5]], "relaxed_in": "r²SCAN+rVV10", "starting_structure": "a calculated one from the Open Quantum Materials Database"}, "ground_state": {"method": "r²SCAN+rVV10", "program": "dft", "energy_above_hull_meV_per_atom": 9, "magnetic_order": "none"}, "notes_on_the_results": {"notes": ["For the interpolation, each force constant is shared among its pair's periodic images, with weights that fall as the seventh power of their distance, and the shares are then adjusted to meet Born and Huang's conditions of rotational invariance and zero stress. That leaves the modes at the superlattice's own wavevectors as they were calculated.", "Calculated apart, the lowest mode is 18 cm⁻¹ at q = (1/3, 0, 0), where the interpolation gives 16.", "The zone's boundary is listed only where a wave doubles the cell. The softest mode there has 42% of its kinetic energy on Cd, 41% on Sb and 13% on Sn. Cd moves furthest.", "It's calculated as a metal, without LO–TO splitting, so if the real crystal has a gap, the top of each band of modes may be too low.", "The dispersion's lines are in the reciprocal axes of the conventional cell, and run from Γ up to the wave that doubles the primitive cell. A point with * is interpolated, which is least sure for the lowest branches, and can make a real mode imaginary, or an imaginary one real.", "The remaining notes are on the crystal's structure and ground state.", "The ground state's bands, in r²SCAN+rVV10, touch or overlap only slightly, and that functional can close a real gap."]}, "run_times": {"this_property": ["r²SCAN+rVV10 single point, 127 runs: from 25 s (8 atoms, 360 k-points) to 5.7 min (48 atoms, 60 k-points) on 16 vCPUs (AMD EPYC), summing to 2.9 h.", "phonopy, phonon spectrum and thermal properties from given force constants (8 atoms): 1 s on 4 vCPUs (Intel Xeon).", "phonopy, phonon spectrum and thermal properties from given force constants (8 atoms): 2 s on 1 vCPU (Intel Xeon).", "phonopy, phonon density of states from given force constants (8 atoms): 1 s on 1 vCPU (Intel Xeon).", "phonopy, phonon dispersion from given force constants (8 atoms): 1 s on 1 vCPU (Intel Xeon).", "Together these used 46 vCPU-hours."]}}